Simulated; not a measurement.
{"formula": "C15H10N2O", "space_group": "P-1", "property": "electric field gradients and quadrupole couplings", "method": {"name": "r²SCAN+rVV10", "program": "dft", "known_error": "In our tests on 74 crystals, 83 quadrupole couplings of various elements lay typically 10% from the measured ones, and within 25% four times in five, though small ones can be far off."}, "notes": ["The gradients are for atoms at rest. Vzz is the tensor's principal value of largest size. A coupling is the size of eQVzz/h, for the isotope's tabulated quadrupole moment Q (Stone, IAEA, INDC(NDS)-0833, 2021). A site's number counts its element's sites in the structure's order.", "Our tests had no ²H, and no ¹⁴N in a molecule. Where water or a CH₃, NH₃ or NH₄ group turns, a measured coupling is an average, and can be far smaller.", "The remaining notes are on the crystal's structure and ground state.", "In a crystal of molecules, the gap in r²SCAN+rVV10 was typically 35 to 45% narrower than by G₀W₀ in our tests."], "values": {"sites": {"C1": {"Vzz_1e21_V_per_m2": 3.13, "asymmetry": 0.08}, "C2": {"Vzz_1e21_V_per_m2": 2.99, "asymmetry": 0.18}, "C3": {"Vzz_1e21_V_per_m2": 3.24, "asymmetry": 0.04}, "C4": {"Vzz_1e21_V_per_m2": 2.34, "asymmetry": 0.59}, "C5": {"Vzz_1e21_V_per_m2": 2.91, "asymmetry": 0.32}, "C6": {"Vzz_1e21_V_per_m2": 4.71, "asymmetry": 0.12}, "C7": {"Vzz_1e21_V_per_m2": -3.51, "asymmetry": 0.24}, "C8": {"Vzz_1e21_V_per_m2": 3.38, "asymmetry": 0.34}, "C9": {"Vzz_1e21_V_per_m2": 1.8, "asymmetry": 0.3}, "C10": {"Vzz_1e21_V_per_m2": -1.52, "asymmetry": 0.29}, "C11": {"Vzz_1e21_V_per_m2": -1.86, "asymmetry": 0.42}, "C12": {"Vzz_1e21_V_per_m2": -3.55, "asymmetry": 0.02}, "C13": {"Vzz_1e21_V_per_m2": -3.37, "asymmetry": 0.04}, "C14": {"Vzz_1e21_V_per_m2": 3.1, "asymmetry": 0.08}, "C15": {"Vzz_1e21_V_per_m2": 2.86, "asymmetry": 0.22}, "H1": {"Vzz_1e21_V_per_m2": 2.81, "asymmetry": 0.07, "isotope": "2H", "quadrupole_coupling_size_MHz": 0.194, "highest_NQR_line_MHz": 0.149}, "H2": {"Vzz_1e21_V_per_m2": 2.9, "asymmetry": 0.06, "isotope": "2H", "quadrupole_coupling_size_MHz": 0.201, "highest_NQR_line_MHz": 0.154}, "H3": {"Vzz_1e21_V_per_m2": 2.65, "asymmetry": 0.06, "isotope": "2H", "quadrupole_coupling_size_MHz": 0.183, "highest_NQR_line_MHz": 0.14}, "H4": {"Vzz_1e21_V_per_m2": 2.92, "asymmetry": 0.06, "isotope": "2H", "quadrupole_coupling_size_MHz": 0.202, "highest_NQR_line_MHz": 0.154}, "H5": {"Vzz_1e21_V_per_m2": 2.7, "asymmetry": 0.07, "isotope": "2H", "quadrupole_coupling_size_MHz": 0.187, "highest_NQR_line_MHz": 0.143}, "H6": {"Vzz_1e21_V_per_m2": 2.81, "asymmetry": 0.06, "isotope": "2H", "quadrupole_coupling_size_MHz": 0.194, "highest_NQR_line_MHz": 0.149}, "H7": {"Vzz_1e21_V_per_m2": 2.9, "asymmetry": 0.1, "isotope": "2H", "quadrupole_coupling_size_MHz": 0.2, "highest_NQR_line_MHz": 0.155}, "H8": {"Vzz_1e21_V_per_m2": 2.67, "asymmetry": 0.05, "isotope": "2H", "quadrupole_coupling_size_MHz": 0.184, "highest_NQR_line_MHz": 0.141}, "H9": {"Vzz_1e21_V_per_m2": 2.86, "asymmetry": 0.06, "isotope": "2H", "quadrupole_coupling_size_MHz": 0.198, "highest_NQR_line_MHz": 0.152}, "H10": {"Vzz_1e21_V_per_m2": 2.85, "asymmetry": 0.06, "isotope": "2H", "quadrupole_coupling_size_MHz": 0.197, "highest_NQR_line_MHz": 0.151}, "O": {"Vzz_1e21_V_per_m2": 16.6, "asymmetry": 0.58, "isotope": "17O", "quadrupole_coupling_size_MHz": 10.3, "highest_NQR_line_MHz": 2.92}, "N1": {"Vzz_1e21_V_per_m2": -7.97, "asymmetry": 0.22, "Vzz_axis": "towards a neighbouring C", "isotope": "14N", "quadrupole_coupling_size_MHz": 3.94, "highest_NQR_line_MHz": 3.17}, "N2": {"Vzz_1e21_V_per_m2": -8.43, "asymmetry": 0.11, "Vzz_axis": "along b (towards a neighbouring C)", "isotope": "14N", "quadrupole_coupling_size_MHz": 4.17, "highest_NQR_line_MHz": 3.24}}}, "structure": {"cell": {"a": 6.609, "b": 8.778, "c": 9.586, "alpha": 91.95, "beta": 92.56, "gamma": 93.07}, "sites": [["C", "2i", -0.0189, 0.0837, 0.1681], ["C", "2i", 0.0164, 0.201, 0.0772], ["C", "2i", 0.1418, 0.0021, 0.2188], ["C", "2i", 0.2124, 0.2374, 0.0361], ["C", "2i", 0.2375, 0.2691, 0.5533], ["C", "2i", 0.2452, 0.3555, 0.9295], ["C", "2i", 0.2447, 0.3555, 0.6795], ["C", "2i", 0.2404, 0.3405, 0.4278], ["C", "2i", 0.2564, 0.5151, 0.6783], ["C", "2i", 0.2511, 0.5001, 0.4239], ["C", "2i", 0.2594, 0.5867, 0.5506], ["C", "2i", 0.2571, 0.5699, 0.2929], ["C", "2i", 0.2732, 0.7487, 0.5484], ["C", "2i", 0.3379, 0.0379, 0.1786], ["C", "2i", 0.3732, 0.1554, 0.0872], ["H", "2i", 0.1083, 0.7383, 0.9676], ["H", "2i", 0.1714, 0.9467, 0.8019], ["H", "2i", 0.1244, 0.4358, 0.9291], ["H", "2i", 0.1143, 0.9101, 0.289], ["H", "2i", 0.2323, 0.1455, 0.5561], ["H", "2i", 0.2356, 0.2734, 0.3308], ["H", "2i", 0.2642, 0.5848, 0.7738], ["H", "2i", 0.3929, 0.4175, 0.945], ["H", "2i", 0.4625, -0.0264, 0.2182], ["H", "2i", 0.525, 0.1818, 0.0525], ["O", "2i", 0.2399, 0.2747, 0.795], ["N", "2i", 0.2635, 0.6214, 0.1834], ["N", "2i", 0.2845, 0.8804, 0.5459]], "relaxed_in": "r²SCAN+rVV10", "starting_structure": "a measured one from the Crystallography Open Database"}, "ground_state": {"method": "r²SCAN+rVV10", "program": "dft", "energy_above_hull_meV_per_atom": 273, "magnetic_order": "none"}, "notes_on_the_results": {"notes": ["By Löwdin's projections, N1's p orbital along the axis of Vzz holds 1.49 electrons, and the two across it 1.11 each on average; N2's p orbital along the axis of Vzz holds 1.49 electrons, and the two across it 1.09 each on average. These counts move charge from anions to cations, so they compare only between sites with like neighbours, and to about 0.03 electron. In our tests such counts followed large changes of a gradient, but not always those of about 10%.", "The remaining notes are on the crystal's structure and ground state.", "Its volume ends 8% smaller than in the measured structure from which it began. The calculation leaves out thermal and zero-point expansion."]}, "run_times": {"this_property": ["r²SCAN+rVV10 single point with electric field gradients (56 atoms, 72 k-points): 22 s on 16 vCPUs (AMD EPYC).", "r²SCAN+rVV10 single point (56 atoms, 72 k-points): 45 s on 16 vCPUs (AMD EPYC).", "Together these used 18 vCPU-minutes."]}}